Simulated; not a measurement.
{"formula": "Y3Rh2Au3", "space_group": "P-62m", "property": "relaxed structure and formation energy", "method": {"name": "r²SCAN", "program": "dft", "known_error": "On alloys and other crystals with few anions or none in our tests, it missed measured formation enthalpies by 0.05 eV per atom and volumes by 1.5% on average. Its competing phases and elements may have used any of our builds. Put on one zero, their energies agreed within 0.13 meV per atom in nine of ten, but about one magnetic run in fifty ended in another state."}, "notes": ["A learned potential took the relaxation's first steps, and DFT finished it. No distortion of lower symmetry was looked for, except any that an order of spins or orbitals brings, so the crystal may be unstable against one.", "The values with spin–orbit coupling rest on a further run, with no atom moved. All the others leave it out.", "The hull is built from a list of measured and predicted phases of these elements, in the same method. Most of those were relaxed by a learned potential and then loosely by DFT, which in a few left the potential's cell as it was.", "In our tests the cohesive energies of 22 transition metals missed by 0.4 eV per atom on average, and a compound carries its elements' errors in proportion.", "The states at the Fermi level are averaged over about 0.1 eV.", "The formation energy is relative to hcp Y (ferromagnetic in r²SCAN, unlike the real metal; the moments lower that metal by about 40 meV per Y atom), fcc Rh and fcc Au.", "Our list of phases has no other structure of this formula, so none was compared."], "structure": {"cell": {"a": 7.204, "c": 3.678}, "sites": [["Y", "3f", 0.4025, 0, 0], ["Rh", "2d", "1/3", "2/3", 0.5], ["Au", "3g", 0.7685, 0, 0.5]], "relaxed_in": "r²SCAN", "before_relaxation": {"source": "a calculated one from the Alexandria database", "space_group": "P-62m", "cell": {"a": 7.28, "c": 3.684}, "sites": [["Y", "3f", 0.4039, 0, 0], ["Rh", "2d", "1/3", "2/3", 0.5], ["Au", "3g", 0.7689, 0, 0.5]]}}, "values": {"formation_energy_eV_per_atom": -0.882, "energy_above_hull_meV_per_atom": 0, "cohesive_energy_eV_per_atom": 5.07, "band_gap_eV": 0.0, "states_at_fermi_level_per_eV_per_atom": 0.45, "unenhanced_sommerfeld_coefficient_mJ_per_K2_per_mol_of_atoms": 1.06, "density_g_per_cm3": 10.68, "volume_Å3_per_atom": 20.66, "magnetic_order": "none", "formation_energy_with_spin_orbit_eV_per_atom": -0.889, "band_gap_with_spin_orbit_eV": 0.0, "states_at_fermi_level_with_spin_orbit_per_eV_per_atom": 0.46, "dimensions_of_bonding": 3, "is_polar": false, "nearest_neighbours_Å": {"Rh–Au": 2.84, "Y–Rh": 2.86}, "neighbours": {"Y": "4 Rh at 2.86 Å, 6 Au (4 at 3.12 and 2 at 3.21 Å) and 2 Y at 3.68 Å", "Rh": "3 Au at 2.84 Å and 6 Y at 2.86 Å", "Au": "2 Rh at 2.84 Å, 2 Au at 2.89 Å and 6 Y (4 at 3.12 and 2 at 3.21 Å)"}, "shortest_distances_of_other_pairs_Å": {"Rh–Rh": 3.68}, "lowest_mixture_of_other_formulas": [{"formula": "YAu2", "space_group": "I4/mmm", "share_of_atoms": 0.562, "formation_energy_eV_per_atom": -0.919, "structure_is_from": "the Materials Project"}, {"formula": "YRh", "space_group": "Pm-3m", "share_of_atoms": 0.25, "formation_energy_eV_per_atom": -0.874, "structure_is_from": "the Materials Project"}, {"formula": "YRh2", "space_group": "Fd-3m", "share_of_atoms": 0.188, "formation_energy_eV_per_atom": -0.774, "structure_is_from": "the Materials Project"}], "energy_above_that_mixture_meV_per_atom": -2}, "notes_on_the_results": {"notes": ["The relaxed crystal is itself among the listed phases, one from Alexandria.", "No lower state came from starting with parallel or opposed spins."]}, "run_times": {"relaxation_and_ground_state": ["The learned potential PET-MAD, first guess at the structure, which DFT may not use (8 atoms): 15 s on 4 vCPUs (AMD EPYC).", "r²SCAN single point, 12 runs: from 9 s (8 atoms, 250 k-points, spin-polarised, light settings) to 2.3 min (16 atoms, 180 k-points, spin-polarised, light settings) on 4 vCPUs, summing to 6.5 min.", "r²SCAN relaxation (8 atoms, 270 k-points, 4 steps): 14 s on 4 vCPUs (AMD EPYC 9R45).", "r²SCAN single point with band energies (8 atoms, 396 k-points, bands at 132 k-points): 33 s on 4 vCPUs (Intel Xeon 6975P-C).", "r²SCAN single point with density of states (8 atoms, 128 k-points, 1,024-point k-mesh for the density of states): 11 s on 4 vCPUs (AMD EPYC 9R45).", "r²SCAN+SOC single point with density of states (8 atoms, 128 k-points, 1,024-point k-mesh for the density of states): 52 s on 4 vCPUs (AMD EPYC 9R45).", "Together these used 34 vCPU-minutes."]}}